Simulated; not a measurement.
{"material": "VB on F-terminated diamond(001)", "family": "contacts to diamond", "design": {"semiconductor": "diamond", "face": "(001)", "contact": "VB", "termination": "F"}, "name": "VB on F-terminated diamond(001)", "semiconductor": "diamond", "semiconductor_face": "(001)", "contact": "VB", "contact_structure": "relaxed from COD 2107291", "contact_space_group": "Cmcm", "spin": "none, so any magnetic order is left out", "terminating_element": "F", "segregated_element": null, "method": "Periodic cells of alternating semiconductor and contact, each with two interfaces and its own orientation of the contact, which takes the strain. The learned potential PET-MAD chose each cell's endings and arrangement. Our DFT code then relaxed all but the semiconductor's middle in r²SCAN (PAW, 480 eV). A barrier joins r²SCAN's Fermi level to the bulk's HSE06 band edges through the electrostatic potential in that middle, with spin–orbit coupling in the valence edge. It and the interface energy are means of the cell's two interfaces. The interface energy is against the bulk semiconductor and the strained contact, whose strain energy is the learned potential's, at the chemical potentials given, which are in the middle of any range that is left free, and against the pure element for any added atoms. That with no reservoir has each cell at the potentials that favour it least, of those that the two crystals allow. A relaxation has settled once its forces are under 0.12 eV/Å and the next step promises under 0.03 eV, or once they are under 0.35 eV/Å and two steps have gained under 0.03 eV.", "check_against_measurements": {"summary": "This method failed its comparison with measurements on such contacts. Against published hole barriers of 38 contacts on bare or terminated diamond, it was 0.62 eV off (root mean square), and 0.31 eV too high on average. The difference between two contacts or terminations was 0.66 eV off, which ties with the 0.67 eV of predicting none. Compounds and interface energies are unchecked. That comparison came before terminated faces were made to keep their order, and a rerun of most of those cases was no better. The calculated gap is 5.30 eV, against a measured 5.47 (as quoted by Baumann and Nemanich, Journal of Applied Physics 83, 2072, 1998). So these values are this method's, and aren't known to be a real contact's.", "properties": {}}, "notes": ["with one cell, the barrier is that of the arrangement found, and another search could give a different one", "the interface energy includes the added atoms' binding, against their own gas or crystal, so it can be negative", "every interface is clean and at 0 K; the search lets the outer 3 to 4 Å of each crystal mix, which for a reactive metal can take up most or all of the contact, as that may be only 11 Å thick", "the search is short and can miss the lowest arrangement, and the barriers have no image lowering or band bending", "the k-mesh is shifted to leave out the zone's centre, so states at a band's very edge aren't sampled; a negative barrier means that the Fermi level lies in the band, and its size is rough", "VASP supplied the band edges' small steps from the k-mesh to the true extrema, and the spin–orbit shift", "each face has one terminating atom for each of its outer atoms, and the search favoured arrangements that keep that layer on it under the contact"], "electron_barrier_eV": 1.56, "hole_barrier_eV": 3.73, "hse06_band_gap_eV": 5.3, "interface_energy_J_per_m2": -0.8, "interface_energy_with_no_reservoir_J_per_m2": -0.8, "values_are": "means over the cells", "cells_without_a_result": 0, "barrier_standard_error_eV": 0.23, "barrier_standard_error_is": "from the 0.23 eV by which such a contact's cells usually scatter", "chemical_potentials_against_the_elements_eV": {"C": 0.0, "V": -0.92, "B": -0.92}, "cells": [{"contact_face": "(111)", "contact_strains_percent": [-0.3, -3.3], "area_angstrom2": 50.7, "formula": "C160B36F16V36", "electron_barrier_eV": 1.56, "hole_barrier_eV": 3.73, "interface_energy_J_per_m2": -0.8, "k_mesh": [6, 4, 1], "largest_force_eV_per_angstrom": 0.266, "relaxation_settled": true, "thickest_mixed_layer_angstrom": 0.0, "contact_atoms": 72, "contact_atoms_over_3.6_angstrom_from_the_semiconductors": 72, "structure_from_the_learned_potential": {"lattice_angstrom": [[-5.035, 0.0, 0.0], [-2.518, -10.071, 0.0], [-1.979, 1.551, 35.291]], "species": ["B", "B", "B", "V", "V", "V", "V", "V", "V", "B", "B", "B", "B", "B", "B", "V", "V", "V", "V", "V", "V", "B", "B", "B", "F", "F", "F", "F", "F", "F", "F", "F", "C", "C", "C", "C", "C", "C", "C", "C", "C", "C", "C", "C", "C", "C", "C", "C", "C", "C", "C", "C", "C", "C", "C", "C", "C", "C", "C", "C", "C", "C", "C", "C", "C", "C", "C", "C", "C", "C", "C", "C", "C", "C", "C", "C", "C", "C", "C", "C", "C", "C", "C", "C", "C", "C", "C", "C", "C", "C", "C", "C", "C", "C", "C", "C", "C", "C", "C", "C", "C", "C", "C", "C", "C", "C", "C", "C", "C", "C", "C", "C", "C", "C", "C", "C", "C", "C", "C", "C", "C", "C", "C", "C", "C", "C", "C", "C", "C", "C", "C", "C", "C", "C", "C", "C", "C", "C", "C", "C", "C", "C", "C", "C", "C", "C", "C", "C", "C", "C", "C", "C", "C", "C", "C", "C", "C", "C", "C", "C", "C", "C", "C", "C", "C", "C", "C", "C", "C", "C", "C", "C", "C", "C", "C", "C", "C", "C", "C", "C", "C", "C", "C", "C", "C", "C", "C", "C", "C", "C", "C", "C", "F", "F", "F", "F", "F", "F", "F", "F", "B", "B", "B", "V", "V", "V", "V", "V", "V", "B", "B", "B", "B", "B", "B", "V", "V", "V", "V", "V", "V", "B", "B", "B", "B", "B", "B", "V", "V", "V", "V", "V", "V", "B", "B", "B", "B", "B", "B", "V", "V", "V", "V", "V", "V", "B", "B", "B"], "cartesian_positions_angstrom": [[-3.62, -8.468, -14.518], [-3.622, -1.756, -14.52], [-6.139, -5.113, -14.516], [-2.858, -3.823, -14.329], [-0.339, -0.463, -14.329], [-5.374, -7.178, -14.326], [-5.32, -3.113, -13.95], [-2.802, 0.245, -13.948], [-2.802, -6.469, -13.947], [-2.045, -1.832, -13.747], [-4.562, -5.188, -13.739], [-7.078, -8.543, -13.74], [-1.974, -3.056, -12.371], [-7.008, -9.768, -12.367], [-4.492, -6.411, -12.359], [-3.745, -1.778, -12.328], [-3.744, -8.488, -12.325], [-6.262, -5.132, -12.322], [-1.18, -1.062, -11.906], [-6.22, -7.776, -11.878], [-3.7, -4.423, -11.88], [-5.399, -3.136, -11.791], [-2.879, -6.484, -11.787], [-2.88, 0.224, -11.786], [-3.781, -5.022, -9.227], [-6.298, -7.576, -9.239], [-1.245, -0.025, -9.204], [-1.266, -2.493, -9.196], [-6.288, -5.056, -9.205], [-3.776, -2.501, -9.198], [-3.777, -7.538, -9.204], [-3.779, -0.024, -9.186], [-3.778, -4.574, -7.928], [-1.261, -2.961, -7.92], [-1.255, -4.584, -7.926], [-6.293, -8.015, -7.933], [-3.777, -9.63, -7.921], [-3.778, -8.012, -7.927], [-3.776, -2.959, -7.917], [-6.292, -9.626, -7.916], [-5.033, -4.958, -7.135], [-2.517, -4.952, -7.135], [-2.518, -7.635, -7.141], [-5.037, -7.636, -7.137], [-5.038, -2.596, -7.124], [-2.518, -2.594, -7.121], [-5.036, -9.994, -7.123], [-2.516, -9.988, -7.126], [-5.038, -6.296, -6.32], [-2.518, -6.296, -6.323], [-2.517, -1.258, -6.306], [-5.036, -1.256, -6.314], [-5.034, -3.779, -6.146], [-2.519, -3.776, -6.142], [-5.036, -8.812, -6.144], [-2.516, -8.809, -6.148], [-6.296, -6.292, -5.389], [-3.777, -6.295, -5.392], [-3.778, -1.261, -5.385], [-1.256, -1.26, -5.382], [-1.258, -3.782, -5.292], [-3.779, -3.774, -5.289], [-3.775, -8.809, -5.29], [-6.296, -8.811, -5.29], [-3.776, -2.507, -4.445], [-6.294, -7.542, -4.449], [-6.293, -5.046, -4.446], [-1.258, -0.009, -4.446], [-3.777, -5.044, -4.451], [-3.777, -0.01, -4.448], [-3.777, -7.541, -4.448], [-1.259, -2.512, -4.449], [-5.036, -10.071, -3.561], [-5.036, -7.553, -3.561], [-5.036, -5.036, -3.561], [-2.518, -10.071, -3.561], [-2.518, -7.553, -3.561], [-2.518, -5.036, -3.561], [-2.518, -2.518, -3.561], [-5.036, -2.518, -3.561], [-5.036, -8.812, -2.67], [-5.036, -6.294, -2.67], [-5.036, -3.777, -2.67], [-2.518, -8.812, -2.67], [-2.518, -6.294, -2.67], [-2.518, -3.777, -2.67], [-2.518, -1.259, -2.67], [-5.036, -1.259, -2.67], [-1.259, -1.259, -1.78], [-3.777, -8.812, -1.78], [-3.777, -6.294, -1.78], [-3.777, -1.259, -1.78], [-6.294, -8.812, -1.78], [-6.294, -6.294, -1.78], [-1.259, -3.777, -1.78], [-3.777, -3.777, -1.78], [-3.777, -10.071, -0.89], [-3.777, -7.553, -0.89], [-3.777, -5.036, -0.89], [-3.777, 0.0, -0.89], [-6.294, -7.553, -0.89], [-6.294, -5.036, -0.89], [-1.259, -2.518, -0.89], [-3.777, -2.518, -0.89], [-5.036, -2.518, 0.0], [-2.518, -10.071, 0.0], [-2.518, -7.553, 0.0], [-2.518, -2.518, 0.0], [-5.036, -10.071, 0.0], [-5.036, -7.553, 0.0], [-5.036, -5.036, 0.0], [-2.518, -5.036, 0.0], [-5.036, -1.259, 0.89], [-2.518, -8.812, 0.89], [-2.518, -6.294, 0.89], [-2.518, -1.259, 0.89], [-5.036, -8.812, 0.89], [-5.036, -6.294, 0.89], [-5.036, -3.777, 0.89], [-2.518, -3.777, 0.89], [-3.777, -3.777, 1.78], [-3.777, -1.259, 1.78], [-6.294, -8.812, 1.78], [-1.259, -3.777, 1.78], [-1.259, -1.259, 1.78], [-3.777, -8.812, 1.78], [-3.777, -6.294, 1.78], [-6.294, -6.294, 1.78], [-3.777, -2.518, 2.67], [-6.294, -10.071, 2.67], [-6.294, -7.553, 2.67], [-1.259, -2.518, 2.67], [-3.777, -10.071, 2.67], [-3.777, -7.553, 2.67], [-3.777, -5.036, 2.67], [-1.259, -5.036, 2.67], [-2.518, -5.036, 3.561], [-2.518, -2.518, 3.561], [-5.036, -10.071, 3.561], [-5.036, -5.036, 3.561], [-5.036, -2.518, 3.561], [-2.518, -10.071, 3.561], [-2.518, -7.553, 3.561], [-5.036, -7.553, 3.561], [-5.035, -1.248, 4.452], [-5.034, -8.826, 4.451], [-2.52, -1.246, 4.449], [-5.037, -3.788, 4.45], [-2.518, -6.279, 4.451], [-2.518, -8.824, 4.45], [-5.036, -6.28, 4.449], [-2.519, -3.792, 4.448], [-1.261, -1.247, 5.338], [-6.295, -8.824, 5.339], [-3.775, -8.824, 5.338], [-3.776, -1.246, 5.342], [-3.777, -3.791, 5.336], [-3.778, -6.277, 5.338], [-1.261, -3.79, 5.337], [-6.294, -6.281, 5.339], [-3.777, -2.523, 6.179], [-3.776, -7.55, 6.174], [-1.261, -2.52, 6.178], [-6.294, -7.551, 6.18], [-1.257, 0.001, 6.274], [-3.777, 0.001, 6.28], [-6.294, -5.034, 6.281], [-3.776, -5.031, 6.281], [-5.034, -7.548, 7.03], [-2.519, -2.519, 7.036], [-5.038, -2.517, 7.033], [-2.52, -7.554, 7.028], [-2.515, -0.0, 7.199], [-2.518, -10.065, 7.203], [-5.033, -5.034, 7.209], [-2.516, -5.036, 7.21], [-5.032, -8.731, 8.008], [-5.034, -1.335, 8.013], [-2.52, -8.729, 8.017], [-2.517, -1.335, 8.013], [-5.034, -6.372, 8.024], [-2.524, -3.695, 8.03], [-2.518, -6.38, 8.023], [-5.034, -3.694, 8.029], [-6.291, -8.363, 8.793], [-3.778, -8.361, 8.804], [-1.258, -1.7, 8.803], [-3.775, -1.704, 8.805], [-6.291, -6.752, 8.813], [-3.776, -6.759, 8.816], [-3.778, -3.315, 8.821], [-1.261, -3.311, 8.815], [-1.243, -1.21, 10.066], [-6.278, -8.835, 10.067], [-3.78, -8.834, 10.083], [-6.286, -6.276, 10.095], [-3.786, -1.231, 10.086], [-3.779, -3.767, 10.106], [-3.768, -6.318, 10.118], [-1.254, -3.765, 10.121], [-2.14, -8.391, 12.624], [-2.14, -1.68, 12.626], [-4.661, -5.037, 12.627], [-1.314, -3.746, 12.709], [-3.835, -7.101, 12.711], [-3.835, -0.395, 12.734], [-6.312, -6.391, 13.152], [-3.794, -3.036, 13.158], [-3.793, -9.746, 13.165], [-3.045, -5.111, 13.19], [-0.527, -1.756, 13.197], [-5.562, -8.469, 13.2], [-2.974, -6.335, 14.571], [-5.494, -2.98, 14.572], [-5.492, -9.691, 14.579], [-4.735, -5.056, 14.781], [-2.218, -8.412, 14.782], [-2.218, -1.699, 14.783], [-2.161, -4.347, 15.158], [-4.678, -7.702, 15.162], [-4.678, -0.99, 15.162], [-6.433, -6.412, 15.348], [-3.917, -3.057, 15.351], [-3.916, -9.769, 15.354], [-3.849, -4.296, 16.651], [-1.331, -0.939, 16.653], [-6.366, -7.652, 16.651], [-5.604, -3.005, 16.816], [-5.604, -9.718, 16.818], [-3.085, -6.361, 16.816], [-5.554, -5.657, 17.247], [-3.036, -2.3, 17.248], [-3.036, -9.013, 17.248], [-2.268, -4.364, 17.414], [-4.785, -1.007, 17.415], [-4.785, -7.72, 17.415], [-2.212, -5.611, 18.71], [-4.73, -2.255, 18.709], [-4.73, -8.967, 18.709], [-3.961, -4.318, 18.877], [-1.444, -0.96, 18.877], [-6.479, -7.674, 18.877], [-3.911, -6.969, 19.308], [-1.394, -3.613, 19.308], [-3.912, -0.256, 19.306], [-5.667, -5.679, 19.473], [-3.15, -2.323, 19.472], [-3.149, -9.036, 19.472]]}, "structure_relaxed_in_r2scan": {"lattice_angstrom": [[-5.035, 0.0, 0.0], [-2.518, -10.071, 0.0], [-2.021, 1.556, 36.727]], "species": ["B", "B", "B", "V", "V", "V", "V", "V", "V", "B", "B", "B", "B", "B", "B", "V", "V", "V", "V", "V", "V", "B", "B", "B", "F", "F", "F", "F", "F", "F", "F", "F", "C", "C", "C", "C", "C", "C", "C", "C", "C", "C", "C", "C", "C", "C", "C", "C", "C", "C", "C", "C", "C", "C", "C", "C", "C", "C", "C", "C", "C", "C", "C", "C", "C", "C", "C", "C", "C", "C", "C", "C", "C", "C", "C", "C", "C", "C", "C", "C", "C", "C", "C", "C", "C", "C", "C", "C", "C", "C", "C", "C", "C", "C", "C", "C", "C", "C", "C", "C", "C", "C", "C", "C", "C", "C", "C", "C", "C", "C", "C", "C", "C", "C", "C", "C", "C", "C", "C", "C", "C", "C", "C", "C", "C", "C", "C", "C", "C", "C", "C", "C", "C", "C", "C", "C", "C", "C", "C", "C", "C", "C", "C", "C", "C", "C", "C", "C", "C", "C", "C", "C", "C", "C", "C", "C", "C", "C", "C", "C", "C", "C", "C", "C", "C", "C", "C", "C", "C", "C", "C", "C", "C", "C", "C", "C", "C", "C", "C", "C", "C", "C", "C", "C", "C", "C", "C", "C", "C", "C", "C", "C", "F", "F", "F", "F", "F", "F", "F", "F", "B", "B", "B", "V", "V", "V", "V", "V", "V", "B", "B", "B", "B", "B", "B", "V", "V", "V", "V", "V", "V", "B", "B", "B", "B", "B", "B", "V", "V", "V", "V", "V", "V", "B", "B", "B", "B", "B", "B", "V", "V", "V", "V", "V", "V", "B", "B", "B"], "cartesian_positions_angstrom": [[-3.614, -8.472, -15.284], [-3.614, -1.758, -15.284], [-6.132, -5.115, -15.284], [-2.858, -3.822, -15.09], [-0.34, -0.465, -15.09], [-5.375, -7.179, -15.09], [-5.32, -3.118, -14.676], [-2.802, 0.239, -14.676], [-2.803, -6.475, -14.675], [-2.044, -1.838, -14.493], [-4.562, -5.195, -14.492], [-7.079, -8.552, -14.492], [-1.993, -3.074, -13.076], [-7.028, -9.788, -13.076], [-4.511, -6.431, -13.075], [-3.756, -1.793, -13.111], [-3.756, -8.507, -13.11], [-6.274, -5.15, -13.11], [-1.198, -1.074, -12.64], [-6.233, -7.788, -12.638], [-3.715, -4.43, -12.638], [-5.413, -3.141, -12.485], [-2.896, -6.499, -12.485], [-2.896, 0.215, -12.485], [-3.774, -5.04, -9.209], [-6.288, -7.547, -9.203], [-1.257, 0.001, -9.2], [-1.256, -2.516, -9.202], [-6.302, -5.056, -9.208], [-3.778, -2.519, -9.203], [-3.781, -7.539, -9.203], [-3.779, -0.003, -9.2], [-3.777, -4.592, -7.936], [-1.258, -2.971, -7.936], [-1.259, -4.595, -7.941], [-6.296, -7.998, -7.933], [-3.776, -9.618, -7.933], [-3.777, -7.994, -7.935], [-3.774, -2.971, -7.933], [-6.295, -9.62, -7.929], [-5.036, -4.957, -7.131], [-2.518, -4.958, -7.133], [-2.517, -7.63, -7.129], [-5.037, -7.628, -7.132], [-5.035, -2.6, -7.131], [-2.514, -2.6, -7.13], [-5.032, -9.992, -7.129], [-2.521, -9.995, -7.128], [-5.037, -6.293, -6.317], [-2.519, -6.293, -6.316], [-2.513, -1.261, -6.322], [-5.037, -1.262, -6.318], [-5.036, -3.778, -6.141], [-2.516, -3.78, -6.142], [-5.036, -8.809, -6.145], [-2.518, -8.812, -6.143], [-6.295, -6.296, -5.389], [-3.778, -6.29, -5.389], [-3.774, -1.259, -5.393], [-1.259, -1.259, -5.387], [-1.26, -3.778, -5.29], [-3.776, -3.779, -5.293], [-3.778, -8.816, -5.292], [-6.294, -8.808, -5.293], [-3.777, -2.511, -4.452], [-6.294, -7.544, -4.448], [-6.294, -5.046, -4.449], [-1.259, -0.008, -4.447], [-3.777, -5.042, -4.447], [-3.777, -0.007, -4.452], [-3.777, -7.545, -4.454], [-1.258, -2.511, -4.448], [-5.036, -10.071, -3.561], [-5.036, -7.553, -3.561], [-5.036, -5.036, -3.561], [-2.518, -10.071, -3.561], [-2.518, -7.553, -3.561], [-2.518, -5.036, -3.561], [-2.518, -2.518, -3.561], [-5.036, -2.518, -3.561], [-5.036, -8.812, -2.67], [-5.036, -6.294, -2.67], [-5.036, -3.777, -2.67], [-2.518, -8.812, -2.67], [-2.518, -6.294, -2.67], [-2.518, -3.777, -2.67], [-2.518, -1.259, -2.67], [-5.036, -1.259, -2.67], [-1.259, -1.259, -1.78], [-3.777, -8.812, -1.78], [-3.777, -6.294, -1.78], [-3.777, -1.259, -1.78], [-6.294, -8.812, -1.78], [-6.294, -6.294, -1.78], [-1.259, -3.777, -1.78], [-3.777, -3.777, -1.78], [-3.777, -10.071, -0.89], [-3.777, -7.553, -0.89], [-3.777, -5.036, -0.89], [-3.777, 0.0, -0.89], [-6.294, -7.553, -0.89], [-6.294, -5.036, -0.89], [-1.259, -2.518, -0.89], [-3.777, -2.518, -0.89], [-5.036, -2.518, 0.0], [-2.518, -10.071, 0.0], [-2.518, -7.553, 0.0], [-2.518, -2.518, 0.0], [-5.036, -10.071, 0.0], [-5.036, -7.553, 0.0], [-5.036, -5.036, 0.0], [-2.518, -5.036, 0.0], [-5.036, -1.259, 0.89], [-2.518, -8.812, 0.89], [-2.518, -6.294, 0.89], [-2.518, -1.259, 0.89], [-5.036, -8.812, 0.89], [-5.036, -6.294, 0.89], [-5.036, -3.777, 0.89], [-2.518, -3.777, 0.89], [-3.777, -3.777, 1.78], [-3.777, -1.259, 1.78], [-6.294, -8.812, 1.78], [-1.259, -3.777, 1.78], [-1.259, -1.259, 1.78], [-3.777, -8.812, 1.78], [-3.777, -6.294, 1.78], [-6.294, -6.294, 1.78], [-3.777, -2.518, 2.67], [-6.294, -10.071, 2.67], [-6.294, -7.553, 2.67], [-1.259, -2.518, 2.67], [-3.777, -10.071, 2.67], [-3.777, -7.553, 2.67], [-3.777, -5.036, 2.67], [-1.259, -5.036, 2.67], [-2.518, -5.036, 3.561], [-2.518, -2.518, 3.561], [-5.036, -10.071, 3.561], [-5.036, -5.036, 3.561], [-5.036, -2.518, 3.561], [-2.518, -10.071, 3.561], [-2.518, -7.553, 3.561], [-5.036, -7.553, 3.561], [-5.035, -1.247, 4.45], [-5.038, -8.826, 4.45], [-2.519, -1.247, 4.451], [-5.036, -3.789, 4.449], [-2.518, -6.28, 4.451], [-2.518, -8.825, 4.45], [-5.037, -6.281, 4.451], [-2.518, -3.79, 4.452], [-1.259, -1.249, 5.338], [-6.295, -8.824, 5.34], [-3.778, -8.825, 5.337], [-3.777, -1.247, 5.341], [-3.778, -3.787, 5.34], [-3.778, -6.281, 5.339], [-1.258, -3.79, 5.341], [-6.295, -6.283, 5.341], [-3.777, -2.518, 6.179], [-3.778, -7.554, 6.178], [-1.259, -2.519, 6.179], [-6.296, -7.554, 6.177], [-1.262, -0.002, 6.281], [-3.778, 0.0, 6.283], [-6.299, -5.036, 6.283], [-3.779, -5.033, 6.283], [-5.038, -7.555, 7.028], [-2.518, -2.518, 7.03], [-5.036, -2.516, 7.031], [-2.518, -7.553, 7.029], [-2.519, -0.002, 7.209], [-2.522, -10.07, 7.209], [-5.04, -5.036, 7.208], [-2.52, -5.037, 7.211], [-5.038, -8.735, 8.018], [-5.033, -1.337, 8.022], [-2.517, -8.733, 8.02], [-2.522, -1.339, 8.022], [-5.039, -6.375, 8.019], [-2.52, -3.698, 8.02], [-2.518, -6.374, 8.022], [-5.034, -3.699, 8.02], [-6.295, -8.361, 8.825], [-3.778, -8.364, 8.822], [-1.26, -1.708, 8.822], [-3.778, -1.709, 8.83], [-6.296, -6.737, 8.83], [-3.779, -6.745, 8.821], [-3.777, -3.33, 8.825], [-1.259, -3.327, 8.818], [-1.256, -1.266, 10.094], [-6.292, -8.823, 10.091], [-3.782, -8.81, 10.094], [-6.3, -6.278, 10.097], [-3.781, -1.243, 10.096], [-3.77, -3.791, 10.093], [-3.775, -6.289, 10.09], [-1.263, -3.772, 10.093], [-2.124, -8.38, 13.257], [-2.124, -1.664, 13.257], [-4.642, -5.023, 13.256], [-1.304, -3.732, 13.405], [-3.822, -7.09, 13.405], [-3.822, -0.376, 13.41], [-6.299, -6.371, 13.879], [-3.781, -3.014, 13.879], [-3.781, -9.728, 13.88], [-3.026, -5.089, 13.842], [-0.508, -1.732, 13.843], [-5.544, -8.446, 13.843], [-2.976, -6.326, 15.26], [-5.494, -2.969, 15.26], [-5.493, -9.683, 15.262], [-4.735, -5.046, 15.444], [-2.217, -8.402, 15.445], [-2.217, -1.689, 15.445], [-2.162, -4.342, 15.859], [-4.68, -7.699, 15.859], [-4.68, -0.985, 15.86], [-6.441, -6.406, 16.053], [-3.924, -3.049, 16.053], [-3.923, -9.763, 16.054], [-3.863, -4.291, 17.335], [-1.345, -0.934, 17.335], [-6.38, -7.648, 17.335], [-5.627, -3.003, 17.502], [-5.627, -9.717, 17.502], [-3.109, -6.36, 17.502], [-5.566, -5.654, 17.934], [-3.049, -2.297, 17.934], [-3.049, -9.011, 17.934], [-2.289, -4.362, 18.106], [-4.807, -1.005, 18.106], [-4.807, -7.719, 18.106], [-2.233, -5.602, 19.391], [-4.751, -2.246, 19.391], [-4.751, -8.959, 19.391], [-3.992, -4.311, 19.564], [-1.474, -0.954, 19.564], [-6.509, -7.667, 19.564], [-3.931, -6.962, 19.996], [-1.414, -3.605, 19.996], [-3.931, -0.248, 19.996], [-5.695, -5.673, 20.163], [-3.178, -2.316, 20.163], [-3.178, -9.03, 20.163]]}}], "run_times": ["structure search with the learned potential PET-MAD, 2 runs (192 to 248 atoms): 963 to 1,134 s each on 16 vCPUs (Intel Xeon).", "r²SCAN relaxation in our DFT code (248 atoms): 1,502 s on 16 vCPUs (Intel Xeon).", "r²SCAN single point in our DFT code (248 atoms): 1,486 s on 16 vCPUs (Intel Xeon)."]}